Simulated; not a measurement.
{"formula": "PdSn", "space_group": "P6_3/mmc", "property": "relaxed structure and formation energy", "method": {"name": "r²SCAN", "program": "dft", "known_error": "On alloys and other crystals with few anions or none in our tests, it missed measured formation enthalpies by 0.05 eV per atom and volumes by 1.5% on average. Its competing phases and elements may have used any of our builds. Put on one zero, their energies agreed within 0.13 meV per atom in nine of ten, but about one magnetic run in fifty ended in another state."}, "notes": ["A learned potential took the relaxation's first steps, and DFT finished it. No distortion of lower symmetry was looked for, except any that an order of spins or orbitals brings, so the crystal may be unstable against one.", "The values with spin–orbit coupling rest on a further run, with no atom moved. All the others leave it out.", "The hull is built from a list of measured and predicted phases of these elements, in the same method. Most of those were relaxed by a learned potential and then loosely by DFT, which in a few left the potential's cell as it was.", "In our tests the cohesive energies of 22 transition metals missed by 0.4 eV per atom on average, and a compound carries its elements' errors in proportion.", "The states at the Fermi level are averaged over about 0.1 eV.", "The formation energy is relative to fcc Pd (ferromagnetic in r²SCAN, unlike the real metal; the moments lower that metal by about 10 meV per Pd atom) and grey Sn.", "r²SCAN puts grey tin, the reference for Sn, about 0.1 eV per atom too far below white tin, the metal (against the real difference in Mehl et al., arXiv:2010.07168). So a metal's formation energy can be about 0.1 eV too high for each Sn atom, as our fit to measured intermetallics also finds, with a wide scatter. That changes its energy above the hull only where elemental Sn is a competing phase."], "structure": {"cell": {"a": 4.092, "c": 5.55}, "sites": [["Pd", "2a", 0, 0, 0], ["Sn", "2c", "1/3", "2/3", 0.25]], "relaxed_in": "r²SCAN", "before_relaxation": {"source": "a calculated one from the Alexandria database", "space_group": "P6_3/mmc", "cell": {"a": 4.116, "c": 5.627}, "sites": [["Pd", "2a", 0, 0, 0], ["Sn", "2c", "1/3", "2/3", 0.25]]}}, "values": {"formation_energy_eV_per_atom": -0.486, "energy_above_hull_meV_per_atom": 18, "cohesive_energy_eV_per_atom": 4.17, "band_gap_eV": 0.0, "states_at_fermi_level_per_eV_per_atom": 0.45, "unenhanced_sommerfeld_coefficient_mJ_per_K2_per_mol_of_atoms": 1.05, "density_g_per_cm3": 9.29, "volume_Å3_per_atom": 20.12, "magnetic_order": "none", "formation_energy_with_spin_orbit_eV_per_atom": -0.48, "band_gap_with_spin_orbit_eV": 0.0, "states_at_fermi_level_with_spin_orbit_per_eV_per_atom": 0.45, "dimensions_of_bonding": 3, "is_polar": false, "nearest_neighbours_Å": {"Pd–Sn": 2.74}, "neighbours": {"Pd": "6 Sn at 2.74 Å and 2 Pd at 2.77 Å", "Sn": "6 Pd at 2.74 Å"}, "shortest_distances_of_other_pairs_Å": {"Sn–Sn": 3.64}, "lowest_mixture_of_other_formulas": [{"formula": "Pd3Sn4", "space_group": "C2/m", "share_of_atoms": 0.636, "formation_energy_eV_per_atom": -0.424, "structure_is_by_analogy": true}, {"formula": "Pd5Sn3", "space_group": "C2/c", "share_of_atoms": 0.364, "formation_energy_eV_per_atom": -0.523, "structure_is_by_analogy": true}], "energy_above_that_mixture_meV_per_atom": -26}, "measured": ["Measured on PdSn (B31, Pnma): band gap 0 eV (a metal, no gap).", "Measured on SnPd (Pnma): volume 18.74 Å³/atom (diffraction)."], "notes_on_the_results": {"notes": ["The crystal lies 18 meV per atom above another structure of this formula, a measured one (COD 9008938) in space group Pnma. That structure has a formation energy of −0.503 eV per atom and 19.5 Å³ per atom, and is listed with 8 atoms in its primitive cell. On its own mesh of k-points, that structure's gap is zero in r²SCAN.", "The relaxed crystal is itself among the listed phases, one built by analogy with a form of PtSn.", "No lower state came from starting with parallel spins."]}, "run_times": {"relaxation_and_ground_state": ["r²SCAN single point, 4 runs (4 atoms): from 5 s (567 k-points, light settings) to 9 s (567 k-points, spin-polarised, light settings) on 4 vCPUs (AMD EPYC), summing to 28 s.", "r²SCAN relaxation (4 atoms, 567 k-points, 5 steps): 8 s on 4 vCPUs (AMD EPYC).", "r²SCAN relaxation (4 atoms, 3,072 k-points, 4 steps): 11 s on 16 vCPUs (AMD EPYC).", "r²SCAN single point with band energies (4 atoms, 700 k-points, bands at 218 k-points): 10 s on 4 vCPUs (AMD EPYC).", "r²SCAN single point with density of states (4 atoms, 2,156 k-points): 17 s on 4 vCPUs (AMD EPYC).", "r²SCAN+SOC single point with density of states (4 atoms, 2,156 k-points): 15 s on 16 vCPUs (AMD EPYC).", "Together these used 11 vCPU-minutes."]}}